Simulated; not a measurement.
{"formula": "Sc2O3", "space_group": "Ia-3", "property": "point defect", "of": {"defect": "Mn on Sc's site", "site": ["Sc", "24d", 0.2859, 0, 0.25]}, "method": {"name": "r²SCAN supercell at one k-point, searched from several starting structures in PBEsol, corrected for its size, and set against HSE06's band edges, with the energies of the states that are stable or nearly so from a larger supercell of 160 atoms", "program": "VASP 6.6.1, with our DFT code for the band edges and the permittivity, our DFT code for the search for higher spins, and pydefect 0.10.1 for the correction", "known_error": "Twenty-nine levels of Ti to Cu, nearly all in tetrahedral semiconductors, were 0.2 eV from measured ones on average, but both in gaps of over 3.5 eV were 0.8 too high; formation energies were 0.5 eV off for Schottky and Frenkel pairs, nearly all in halides, and a like calculation of neutral oxygen vacancies was 0.8 eV off; those tests had no larger supercell."}, "notes": ["The remaining notes are on the crystal's structure and ground state.", "The gap in r²SCAN is typically 20 to 30% too narrow, by our tests."], "caution": "Some of these results are doubtful; see the notes after them.", "values": {"host_band_gap_eV": 5.7, "stable_charges": null, "transition_levels": [{"charges": "+2/+1", "above_valence_band_eV": null, "below_conduction_band_eV": null}, {"charges": "+1/0", "above_valence_band_eV": 2.28, "below_conduction_band_eV": 3.41}, {"charges": "0/-1", "above_valence_band_eV": 3.29, "below_conduction_band_eV": 2.41}, {"charges": "-1/-2", "above_valence_band_eV": 5.69, "below_conduction_band_eV": 0.01}], "formation_energy_with_fermi_level_at_valence_band_top_eV": {"+2": null, "+1": -1.75, "0": 0.53, "-1": 3.82, "-2": 9.51}, "formation_energy_with_fermi_level_in_mid_gap_eV": 0.53, "growth_for_these_energies": {"favours_the_defect": "most", "chemical_potentials_from_elements_at_0_K_eV": {"Mn": -2.82, "Sc": -7.14}, "in_equilibrium_with": ["solid MnScO₃ from the Materials Project"]}, "unpaired_electrons": {"+2": 2, "+1": 3, "0": 4, "-1": 5, "-2": 4}, "capture_of_a_carrier": {"charge_before": -1, "captures": "hole", "zero_phonon_line_eV": 3.29, "relaxation_energy_eV": 1.21, "mean_phonon_energy_meV": 60, "huang_rhys_factor": 20.0, "classical_barrier_to_nonradiative_capture_eV": 0.9, "emission_peak_if_radiative_eV": 2.08, "emission_width_at_300_K_eV": 0.7}}, "structure": {"cell": {"a": 9.836}, "sites": [["Sc", "8a", 0, 0, 0], ["Sc", "24d", 0.2859, 0, 0.25], ["O", "48e", 0.0955, 0.1415, 0.6312]], "relaxed_in": "r²SCAN", "starting_structure": "a measured one from the Crystallography Open Database"}, "ground_state": {"method": "r²SCAN", "program": "our DFT code", "energy_above_hull_meV_per_atom": 0, "magnetic_order": "none"}, "notes_on_the_results": {"notes": ["Charges from +4 to −2 were calculated, in a supercell of 80 atoms whose images lie 9.8 Å apart. There, at one mean-value k-point, away from Γ, VASP relaxed 80 defect structures with PBEsol, and then, with r²SCAN, the best at each charge that the defect held. A relaxation stops, often at its first step in the second functional, once it is predicted to gain under 4 meV more in the first or 8 meV in the second, and that gain is counted. One that runs out of steps may have up to 50 meV left. The size correction (after Kumagai and Oba) uses a static permittivity of 15.6. Each of two sites of Sc had its own search through the charges. The numbers here are for the site Sc2, on which the defect costs least in r²SCAN, to within 0.05 eV, at a charge of 0.", "Aligned by the mean electrostatic potential, HSE06's valence-band top lies 0.68 eV below r²SCAN's, and its conduction-band bottom 0.57 eV above r²SCAN's, whose gap is 4.45 eV with the supercell's settings. Unless it is said below, a deep level stays put while those edges move, so its depth changes by that edge's shift.", "With r²SCAN, VASP also relaxed the states that are stable or nearly so in a larger supercell, of 160 atoms whose images lie 13.9 Å apart, and corrected them likewise. That changed their energies by +0.07 eV at +2, +0.01 eV at +1, 0.00 eV at 0, +0.02 eV at −1 and +0.02 eV at −2. The results include those changes, while the structures, the relaxation that follows a capture and any other state's energy are the first cell's. Counting from the valence-band top, the first cell alone gave (+2/+1) at 0.58 eV; (+1/0) at 2.29 eV; (0/−1) at 3.27 eV; (−1/−2) at 5.69 eV. Not all of that is settled.", "At a charge of +2, with two unpaired electrons and 85% of the atoms' spin on one Mn, it has 6 O at 1.84 to 2.07 Å, where Sc had 6 O at 2.08 to 2.16 Å. At a charge of +1, with three unpaired electrons and 96% of the atoms' spin on one Mn, it has 6 O at 1.93 to 2.00 Å, where Sc had 6 O at 2.08 to 2.16 Å. At a charge of 0, with four unpaired electrons and 95% of the atoms' spin on one Mn, it has 6 O at 1.91 to 2.27 Å, where Sc had 6 O at 2.08 to 2.16 Å. At a charge of −1, with five unpaired electrons and 94% of the atoms' spin on one Mn, it has 6 O at 2.09 to 2.25 Å, where Sc had 6 O at 2.08 to 2.16 Å. At a charge of −2, with four unpaired electrons and 90% of the atoms' spin on one Mn, it has 4 O at 1.99 to 2.30 Å, where Sc had 6 O at 2.08 to 2.16 Å (of which 2 O are now 2.59 to 2.92 Å away), and lies 0.6 Å off the site.", "Where a closed shell's last filled and first empty orbitals lay close in energy and were at least partly localised, our DFT code relaxed it in r²SCAN both without spin and as a triplet, in the first supercell. For the charge of +4, where they lay 0.08 eV apart, the triplet puts a hole into the valence band, and so isn't counted as a state of the defect; its total energy is 0.51 eV lower than the closed shell's. With the true, wider gap the defect might hold such a triplet, so the spin at +4 is unsure in r²SCAN. The spins' order may differ in the larger supercell, where they weren't compared. No state with opposed spins and no net moment was sought.", "For the charge of +4 the higher spin is passed over only for how its spread carriers are counted. With the true, wider gap the defect might hold them otherwise than in r²SCAN, and that spin might then be the lower. So the energy at a charge of +4 turns on that, and isn't settled. That leaves the list of stable charges unsettled.", "At a charge of −1 the defect can capture a hole from the valence-band top, which frees 3.29 eV. The atoms then move, by 1.9 amu^½ Å in mass-weighted distance, and give 1.21 eV to phonons, so the emission peaks at 2.08 eV. Of that relaxation, 0.32 eV is the correction for the cell's size, mostly for the ions' polarisation beyond it. The motion and its forces are only those within the cell. By the forces that set off that motion, the phonons' mean energy is 60 meV, and so the Huang–Rhys factor is 20. That makes the band 0.64 eV wide at half its height in the cold, and 0.70 eV at 300 K. The two states' parabolas cross 0.90 eV up, which is the classical barrier to capture without light. Any error in HSE06's gap passes into these energies. Stiff modes rule the phonons' mean energy, so the Huang–Rhys factor is a lower bound. This isn't the light of a transition within Mn's own d or f shells, which wasn't calculated. The hole is taken from its band's edge, though by this method it first traps itself in this crystal, by 0.44 eV, which would lower the zero-phonon line by as much. In our tests in GaN, this method's emission peaks were 0.15 to 0.9 eV too low.", "Where Mn has a partly filled d or f shell, its levels are less sure, since r²SCAN misplaces such a shell. That near the conduction-band bottom, and at so high a charge, (−1/−2) may not lie in the gap at all, given the error of the correction for the cell's size.", "The levels on the other site are only for information, and are from r²SCAN's energies in the first supercell, counted from HSE06's valence-band top. On Sc1 it costs 0.01 eV less in mid-gap, and has (+1/0) at 2.68 eV; (0/−1) at 3.25 eV, though that isn't settled. On Sc1 the levels aren't settled, since at a charge of +4 a run didn't finish or didn't settle. So a lower state on another site may have been missed.", "This method gives each carrier all of its band edge's move from r²SCAN to HSE06, or none of it, though a carrier may really take a part. Carriers that several atoms near the defect share, or that spread widely only in the larger supercell, are given none, which may leave the calculated state too low at a charge of +4 and +2. So the energy at a charge of +4 or +2 turns on that, and isn't settled. That leaves the list of stable charges and the level (+2/+1) unsettled.", "These numbers aren't settled, and are only for information. The charges that came out stable are +2, +1, 0, −1 and −2. With the Fermi level at the valence-band top, the formation energy came out at −1.81 eV at a charge of +4 and −2.27 eV at +2. Counted from the valence-band top, the runs put the level (+2/+1) at 0.52 eV.", "O₂ is taken as no richer than at 1000 K and 1 bar, and all else is at 0 K. Elemental Mn is taken as antiferromagnetic, body-centred cubic δ-Mn. That came out below α-Mn, the real form at room temperature, in the collinear magnetic orders that we calculated. With the Fermi level less than 1.75 eV above the valence-band top, or less than 1.88 eV below the conduction-band bottom, its energy is below zero, so it would form until it had pushed the Fermi level back.", "The level (−1/−2) lies inside r²SCAN's own conduction band, and would leave the gap if it moved with that edge to HSE06's. By this method, the last hole at a charge of +2 is bound hardly more deeply, if at all, than one that traps itself in the perfect crystal, which gains 0.44 eV with its self-interaction avoided. So it may belong or pass to the host, and that charge may not be stable. Only the nearest neighbours are listed, so longer bonds may be left out. An element's sites are numbered in the order in which the structure lists them. HSE06 often makes so wide a gap too narrow, by a few tenths of an eV or, in the widest, by over 2 eV, so levels may lie further from one edge or both than is given, and one just inside the true gap may be missed. The edges' error also passes into the formation energies of charged states, and of those with a shallow or localised carrier.", "The remaining notes are on the crystal's structure and ground state.", "Only estimates put some other structures of this formula higher, so one may still be lower. They rest partly on a stored DFT result in ABINIT's r²SCAN, shifted by a fit to the scale of our DFT code's r²SCAN, and partly on a structure that a learned potential relaxed, and DFT didn't."]}, "run_times": {"this_property": ["Our DFT code, r²SCAN single point (40 atoms, 3×3×3 k-mesh): 9 s on 4 vCPUs (AMD EPYC).", "Our DFT code, HSE06 single point with band energies (40 atoms, 3×3×3 k-mesh, bands at 3 k-points): 2.1 min on 16 vCPUs (AMD EPYC).", "Our DFT code, r²SCAN single point with band energies (40 atoms, 4×4×4 k-mesh, bands at 4 k-points): 6 s on 16 vCPUs (AMD EPYC).", "Our DFT code, r²SCAN DFPT Γ-point phonons, permittivity and Born charges with their ground state (40 atoms, 3×3×3 k-mesh, further k-points of its own for the field's response): 77 s on 16 vCPUs (AMD EPYC).", "pydefect, finite-size charge corrections, 81 runs: 2 to 4 s each on 4 vCPUs, summing to 3.2 min.", "Our DFT code, r²SCAN relaxation of a supercell's atoms, to compare its spins, 2 runs (80 atoms, 1 k-point): 71 s (2 steps) and 3.9 min (spin-polarised, 4 steps) on 4 vCPUs (Intel Xeon).", "Its runs, timed or not, include those on the perfect crystal, and any on an element, but not those behind its hull of competing phases."]}}